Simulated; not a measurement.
{"formula": "CaRe3(OH)3S4·3H2O", "space_group": "P-3", "property": "effective masses", "method": {"name": "r²SCAN+rVV10 without spin–orbit coupling or phonons, as the bare bands' conductivity masses, averaged over each edge's carriers at 300 K", "program": "The DFT code and BoltzTraP2 26.3.1"}, "notes": ["A carrier's mass is the harmonic mean over directions.", "The distance to the next band is the least at one k-point, among the states within 0.1 eV of the edge.", "A density-of-states mass gives the effective density of states at 300 K, and can lie under the conductivity mass where a band isn't parabolic.", "Spin–orbit coupling on its heavy atoms can change the masses markedly.", "Values are capped at 50 mₑ. A heavier mass is only rough, and the interpolation's noise can make it far too light.", "The remaining notes are on the crystal's structure and ground state.", "The gap in r²SCAN+rVV10 is typically 20 to 30% too narrow, by our tests.", "With spin–orbit coupling a gap in r²SCAN+rVV10 is usually too narrow, so it needn't be nearer the real one than the gap without."], "caution": "Some of these results are doubtful; see the notes after them.", "values": {"electron_mass_mₑ": "over 50", "electron_masses_by_direction_mₑ": {"in the ab plane": "over 50", "along c": "over 50"}, "electron_density_of_states_mass_mₑ": 22, "effective_density_of_conduction_states_at_300_K_per_cm3": 2.6e+21, "conduction_bottom_at": "A", "distance_to_the_next_conduction_band_eV": 0.28, "hole_mass_mₑ": 12, "hole_masses_by_direction_mₑ": {"in the ab plane": 11, "along c": 16}, "hole_density_of_states_mass_mₑ": 12, "effective_density_of_valence_states_at_300_K_per_cm3": 1e+21, "valence_top_at": "M", "distance_to_the_next_valence_band_eV": 0.0}, "structure": {"cell": {"a": 8.273, "c": 9.294}, "sites": [["Ca", "2d", "1/3", "2/3", 0.1157], ["Re", "6g", 0.0537, 0.2007, 0.3866], ["O", "6g", 0.1021, 0.4255, 0.2528], ["O", "6g", 0.1326, 0.7293, 0.9716], ["H", "6g", 0.0507, 0.4906, 0.3067], ["H", "6g", 0.136, 0.3262, 0.9621], ["H", "6g", 0.0626, 0.6769, 0.8805], ["S", "2c", 0, 0, 0.1831], ["S", "6g", 0.1025, 0.3763, 0.6043]], "relaxed_in": "r²SCAN+rVV10", "starting_structure": "a calculated one from the Materials Project"}, "ground_state": {"method": "r²SCAN+rVV10", "program": "dft", "energy_above_hull_meV_per_atom": 0, "magnetic_order": "none"}, "notes_on_the_results": {"notes": ["Electrons, whose edge lies at A: 790 mₑ in the ab plane and 540 along c, with a harmonic mean of 680. Their density-of-states mass, with all bands and valleys, is 22.3 mₑ. At the edge's own wavevector, the next band lies 0.35 eV higher. Among the states within 0.1 eV of the edge, that vertical distance falls to about 0.28 eV.", "With spin–orbit coupling the conduction bottom is at Γ, so the electrons' masses may differ from these.", "The remaining notes are on the crystal's structure and ground state.", "The crystal's relaxation moved far from the starting structure."], "on_the_method": {"known_error": "We have no test on bands as narrow as its electrons' and holes', whose masses depend strongly on the functional, and whose real carriers often hop as small polarons."}}, "run_times": {"this_property": ["r²SCAN+rVV10 single point with band energies, 4 runs (46 atoms, 18 k-points): from 13 s (bands at 23 k-points) to 90 s (bands at 320 k-points) on 16 vCPUs (AMD EPYC), summing to 3.8 min.", "BoltzTraP2, band interpolation and Boltzmann transport (46 atoms, 11 bands, 129 irreducible k-points): 4 s on 4 vCPUs (AMD EPYC).", "Together these used 61 vCPU-minutes."]}}